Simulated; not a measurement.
{"formula": "Ba2PuO2(AsO4)2", "space_group": "C2/m", "property": "Bader charges", "method": {"name": "r²SCAN+U (U = 1 eV on Pu), with Bader's analysis of the density", "program": "our DFT code", "known_error": "In our tests on over 100 crystals, our DFT code's and VASP's mean charges of an element differed by 0.01 e in the median, and by about 0.3 e at most, in perchlorates, where our DFT code's match a calculation with all the electrons."}, "notes": ["Sites are numbered by element in the order of the structure's list, and are given only where an element's atoms differ by 0.05 e or more.", "A Bader charge is not an oxidation state: in a salt it's usually smaller, and in an alloy it also counts how the atoms share the space.", "Our own script averages the atoms' charges, and gives any maximum of the density on a bond between two like atoms of a non-metal or metalloid to those atoms.", "The values leave out spin–orbit coupling.", "The remaining notes are on the crystal's structure and ground state.", "With spin–orbit coupling a gap in r²SCAN+U is usually too narrow, so it needn't be nearer the real one than the gap without.", "r²SCAN+U can choose the wrong magnetic order, or give one to a crystal that really has none."], "caution": "The crystal's structure or ground state is in some doubt; see the notes after the results.", "values": {"mean_charges_e": {"Ba": 1.7, "Pu": 2.76, "As": 2.78, "O": -1.17}, "charges_of_unlike_sites_e": {"O1": -0.79, "O2": -1.26, "O3": -1.27, "O4": -1.27}, "mean_basin_volumes_Å3": {"Ba": 25.5, "Pu": 14.5, "As": 8.0, "O": 16.7}}, "structure": {"cell": {"a": 12.703, "b": 5.703, "c": 7.114, "beta": 104.05}, "sites": [["Ba", "4i", 0.3363, 0, 0.2889], ["Pu", "2a", 0, 0, 0], ["As", "4i", 0.35, 0, 0.7759], ["O", "4i", 0.01, 0, 0.7597], ["O", "4i", 0.2295, 0, 0.6164], ["O", "4i", 0.4519, 0, 0.6664], ["O", "8j", 0.1411, 0.2656, 0.0696]], "relaxed_in": "r²SCAN+U (U = 1 eV on Pu)", "starting_structure": "a guess, made by putting other elements into another crystal's structure, and relaxing or resizing it with learned potentials"}, "ground_state": {"method": "r²SCAN+U", "program": "our DFT code", "energy_above_hull_meV_per_atom": 0, "magnetic_order": "ferromagnetic", "kind_of_order_is_decided_in_this_method": false}, "notes_on_the_results": {"notes": ["The remaining notes are on the crystal's structure and ground state.", "The ground state's moments on plutonium are the spins alone, without the orbital moments that spin–orbit coupling brings. The real moments on plutonium, and their order, may be quite different, or they may vanish.", "The magnetic order is undecided, since the lowest states are too close to rank with confidence.", "The gap depends on the order: in r²SCAN+U and on the same k-points, another state, with opposed spins and no net moment, has a gap that is 0.11 eV wider."]}, "run_times": {"this_property": ["Our DFT code, r²SCAN+U single point with Bader charges (15 atoms, 240 k-points, spin-polarised): 20 s on 16 vCPUs (AMD EPYC)."]}}